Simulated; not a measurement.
{"step": "COOH* → CO* + OH*", "face": "Rh(211)", "about": "Part of a network of reactions for the thermal atomic layer deposition of Rh on itself. The slab was cut from the crystal at rev-vdW-DF2's lattice (a = 3.811 Å), and is 8.4 Å thick, with its lowest 50% of atoms held. It has (111) terraces three atoms wide, between (100) steps. In rev-vdW-DF2's tests of this slab with Cl, CO and an adatom, a finer k-mesh than the energies' moved an energy of adsorption by up to 0.02 eV (1.3%), a wider cell (where the site was the same) by 0.006 eV (0.4%), and more held layers by 0.03 eV (1.7%), where the percentages are of those energies' mean size. The clean slab has no moment in rev-vdW-DF2, but r²SCAN+rVV10 has a magnetic state that is 2 meV an atom lower, which isn't used.", "method": "Plane-wave PAW DFT in our DFT code. rev-vdW-DF2 made the structures and vibrations, from starts that learned potentials proposed, and r²SCAN+rVV10, optB88-vdW and RPBE are single points on those structures. optB88-vdW is close kin to rev-vdW-DF2, so their agreement shows little, and RPBE has no dispersion, so it binds large fragments too weakly. A star marks what is adsorbed. Each fragment is alone in its cell on a clean face, where a film that grows is crowded and rough. Energies are electronic, with no zero-point energy unless they say so. The slab is Rh72, with its lowest 36 atoms held, in a cell of 1.07 nm² by 25 Å, with a dipole correction. Its k-mesh is 2×2 shifted for structures and 3×3 for energies, which are extrapolated from a Gaussian smearing of 0.2 eV. Each energy had a search for lower electronic states. rev-vdW-DF2's also tested for a magnet, and the other methods have spin only where it found one. Wavenumbers are with the slab held still, so by the reduced mass the stretch of a bond to one of its atoms is too low, by up to about half where that atom is much the lighter. Reactants and products are each at their lowest found, and apart, from runs that aren't among those timed here. Atoms count as bonded within 1.22 times the sum of their covalent radii plus 0.1 Å, and hollows of different stacking aren't told apart.", "search": "The learned potential PET-MAD began 18 scans and 40 guesses with the bonds half made, and refined the lowest, which it also tried at 24 other places. Another learned potential climbed from 32 copies of the lowest tops. DFT tried 3 of the lowest paths, and a lower one may exist. Moves between sites and conformers are taken to be faster than the step. One calculator jumped between all these structures, which is the likely cause of any warning on its trajectory's energy.", "known_errors": ["Against 15 barriers of small molecules on Ru, Rh, Ir and NiAl, derived from measurements (three are those of functionals that match molecular beams, one of them RPBE), the mean absolute error was 0.41 eV (46% of the mean size) in rev-vdW-DF2, 0.50 (55%) in r²SCAN+rVV10, 0.35 (39%) in optB88-vdW and 0.16 (18%) in RPBE. On average rev-vdW-DF2 put the 7 from the gas 0.56 eV (77%) too low, the 5 splittings on the surface 0.29 eV (31%) too low and the 3 recombinations 0.28 eV (22%) too high. In rev-vdW-DF2, 29 differences between them of over 0.2 eV (0.87 on average) were 58% off, and 86% had the right sign. So rev-vdW-DF2 missed our pass mark (0.2 eV and 25%, with differences under 50% off and 85% right in sign). RPBE met it. Trends between faces are barely tested. No measured case had a halogen, a precursor or a large ligand, or was on Mo or a silicide.", "A random 162 steps were searched again on PET-MAD alone, about three times as hard and from another seed. In rev-vdW-DF2 its top was over 0.1 eV lower (about 14% of a typical barrier) in 24, and that much higher in 11. Only 10 of the lower ones were converged saddles that lead to the products, and those were at most 0.5 eV lower.", "As a test of the program alone, VASP made r²SCAN+rVV10 single points on the same structures for 1099 steps of smaller fragments without spin. Its barriers differed from our DFT code's by a mean 0.004 eV (0.6% of their mean size), and by at most 0.03."], "outcome": "The top is a saddle that was converged on DFT's forces, with a negative curvature along its mode. DFT relaxations from its two sides gave the structures before and after it. Those could stop at 0.05 eV/Å, so either may be a shelf and no true minimum.", "top_above_the_reactants_eV": {"rev-vdW-DF2": 0.51, "r²SCAN+rVV10": 0.56, "optB88-vdW": 0.46, "RPBE": 0.47, "range": "0.10 eV, 20% of their mean size (0.10 eV without RPBE)"}, "reaction_energy_eV": {"rev-vdW-DF2": -0.97, "r²SCAN+rVV10": -1.05, "optB88-vdW": -0.99, "RPBE": -0.92, "range": "0.13 eV, 13% of their mean size (0.08 eV without RPBE)", "signs": "agree"}, "rates": {"about": "By transition-state theory, at kT/h over the highest in free energy of the top and the two sides, with no tunnelling, diffusion or count of equivalent paths. Where two fragments meet, a constant is per site, and is to be multiplied by both coverages. The adsorbate's atoms vibrate harmonically on a rigid slab, with imaginary modes and those under 50 cm⁻¹ raised to that, which understates the entropy of what is loosely bound.", "°C": [200, 300, 400], "forward": {"rev-vdW-DF2_zero_point_change_to_the_top_eV": -0.08, "rev-vdW-DF2_prefactor_over_the_top_at_300_°C_per_s": "2.0e+13", "log10_rate_constant_per_s": {"rev-vdW-DF2": [8.6, 9.5, 10.2], "r²SCAN+rVV10": [8.1, 9.1, 9.8], "optB88-vdW": [9.1, 9.9, 10.5], "RPBE": [9.0, 9.8, 10.4], "range": [1.0, 0.8, 0.7], "range_without_RPBE": [1.0, 0.8, 0.7]}}, "backward": {"rev-vdW-DF2_zero_point_change_to_the_top_eV": 0.0, "rev-vdW-DF2_prefactor_over_the_top_at_300_°C_per_s": "7.4e+12", "log10_rate_constant_per_s": {"rev-vdW-DF2": [-2.8, -0.1, 1.9], "r²SCAN+rVV10": [-4.2, -1.2, 0.9], "optB88-vdW": [-2.6, 0.1, 2.0], "RPBE": [-2.0, 0.6, 2.5], "range": [2.2, 1.8, 1.6], "range_without_RPBE": [1.6, 1.3, 1.1]}}}, "in_rev-vdW-DF2": {"apart": {"COOH*": "O to 1 Rh; C to 1 Rh", "CO*": "C to 2 Rh", "OH*": "O to 2 Rh"}, "along_the_path": {"before": {"eV_against_the_top_on_the_structures_mesh": -0.11, "parting_C2–O3_Å": 1.43, "bonded": "C to 1 Rh; O to 1 Rh"}, "top": {"eV_against_the_top_on_the_structures_mesh": 0.0, "parting_C2–O3_Å": 1.74, "bonded": "C to 1 Rh; O to 1 Rh"}, "after": {"eV_against_the_top_on_the_structures_mesh": -1.3, "parting_C2–O3_Å": 4.24, "bonded": "C to 1 Rh; O to 2 Rh"}}, "at_the_top": {"bonds_to_the_slab_Å": {"C2–Rh(s)": [1.95], "O3–Rh(s)": [2.08]}, "own_bonds_Å": {"O1–C2": 1.18, "C2–O3": 1.74, "O3–H4": 0.98}, "bader_charge_e": -0.39, "bader_charges_e": {"O1": -1.12, "C2": 1.1, "O3": -0.93, "H4": 0.55}, "work_function_eV": {"clean": 5.15, "with_it": 5.42}, "d_band_centre_of_the_bonded_atoms_when_clean_eV": -1.6, "largest_move_of_a_slab_atom_Å": 0.06, "wavenumbers_cm-1": "322i 29 68 130 270 360 396 515 616 884 1839 3580", "structure_Å": "O1 0.00 0.00 2.97; C2 -0.56 0.03 1.94; O3 -2.05 0.93 2.04; H4 -1.84 1.72 2.57; Rh(s) -0.44 -0.44 0.05; Rh(s) -2.53 1.29 0.05"}}, "run_times": ["a search for a fragment's poses with the learned potential PET-MAD (76 atoms): 368 s on 16 vCPUs (AMD EPYC).", "a search for a step's saddles with the learned potential PET-MAD (76 atoms): 648 s on 16 vCPUs (AMD EPYC).", "rev-vdW-DF2 search for a saddle and its ends in our DFT code, with the learned potential PET-MAD choosing the steps (76 atoms): 1,670 s on 16 vCPUs (AMD EPYC).", "rev-vdW-DF2 relaxation of a slab in our DFT code (72 atoms): 34 s on 16 vCPUs (AMD EPYC).", "rev-vdW-DF2 single point on a slab in our DFT code, with a search for lower electronic states, 3 runs (72 to 76 atoms): 25 to 363 s each on 16 vCPUs (AMD EPYC).", "r²SCAN+rVV10 single point on a slab in our DFT code, with a search for lower electronic states, 2 runs (72 to 76 atoms): 122 to 441 s each on 16 vCPUs (AMD EPYC, Intel Xeon).", "optB88-vdW single point on a slab in our DFT code, with a search for lower electronic states, 2 runs (72 to 76 atoms): 38 to 48 s each on 16 vCPUs (AMD EPYC).", "RPBE single point on a slab in our DFT code, with a search for lower electronic states, 2 runs (72 to 76 atoms): 29 to 91 s each on 16 vCPUs (AMD EPYC, Intel Xeon).", "searches for saddles and their ends with a learned potential, and not DFT (76 atoms): 22 s on one shared H100.", "rev-vdW-DF2 force constants of an adsorbate by finite differences in our DFT code (76 atoms): 463 s on 16 vCPUs (AMD EPYC)."]}